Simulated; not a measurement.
{"formula": "Rb3LaO3", "space_group": "Imma", "property": "effective masses", "method": {"name": "r²SCAN without spin–orbit coupling or phonons, as the bare bands' conductivity masses, averaged over each edge's carriers at 300 K", "program": "The DFT code and BoltzTraP2 26.3.1", "known_error": "We have no test on bands as narrow as its holes', whose masses depend strongly on the functional, and whose real carriers often hop as small polarons, while in our tests the electrons' masses of 12 semiconductors were 8% off HSE06's."}, "notes": ["A carrier's mass is the harmonic mean over directions.", "The distance to the next band is the least at one k-point, among the states within 0.1 eV of the edge.", "Values are capped at 50 mₑ. A heavier mass is only rough, and the interpolation's noise can make it far too light.", "The remaining notes are on the crystal's structure and ground state.", "The gap in r²SCAN is typically 20 to 30% too narrow, by our tests."], "values": {"electron_mass_mₑ": 0.53, "electron_masses_by_direction_mₑ": {"along c": 0.48, "along b": 0.54, "along a": 0.56}, "electron_density_of_states_mass_mₑ": 0.51, "effective_density_of_conduction_states_at_300_K_per_cm3": 9.3e+18, "conduction_bottom_at": "Γ", "distance_to_the_next_conduction_band_eV": 1.3, "hole_mass_mₑ": 3.2, "hole_masses_by_direction_mₑ": {"along a": 1.7, "along b": 2.9, "along c": "over 50"}, "hole_density_of_states_mass_mₑ": 7.4, "effective_density_of_valence_states_at_300_K_per_cm3": 5.1e+20, "valence_top_at": "Γ", "distance_to_the_next_valence_band_eV": 0.0}, "structure": {"cell": {"a": 7.31, "b": 7.872, "c": 11.687}, "sites": [["Rb", "4e", 0, 0.25, 0.2216], ["Rb", "8f", 0.2549, 0, 0], ["La", "4e", 0, 0.25, 0.7845], ["O", "4e", 0, 0.25, 0.9783], ["O", "8g", 0.25, 0.551, 0.25]], "relaxed_in": "r²SCAN", "starting_structure": "a calculated one from the Alexandria database"}, "ground_state": {"method": "r²SCAN", "program": "dft", "energy_above_hull_meV_per_atom": 29, "magnetic_order": "none"}, "notes_on_the_results": {"notes": ["Holes, whose edge lies at Γ: 1.73 mₑ along a, 2.88 along b and 130 along c, with a harmonic mean of 3.21. Their density-of-states mass, with all bands and valleys, is 7.43 mₑ. At the edge's own wavevector, the next band lies 0.04 eV lower. Among the states within 0.1 eV of the edge, that vertical distance falls to zero."]}, "run_times": {"this_property": ["r²SCAN single point with band energies (14 atoms, 32 k-points, bands at 38 k-points): 11 s on 4 vCPUs (AMD EPYC).", "r²SCAN single point with band energies, 5 runs (14 atoms, 32 k-points): from 9 s (bands at 320 k-points) to 36 s (bands at 221 k-points) on 16 vCPUs, summing to 98 s.", "BoltzTraP2, band interpolation and Boltzmann transport (14 atoms, 7 bands, 567 irreducible k-points): 16 s on 4 vCPUs (AMD EPYC).", "Together these used 28 vCPU-minutes."]}}